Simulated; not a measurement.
{"material": "Pd(001) on HfGeO₄(112) (scheelite structure)", "family": "metal films on oxides and halides", "design": {"metal": "Pd(001)", "substrate": "HfGeO4(112)"}, "interface": "Pd(001) on HfGeO₄(112) (scheelite structure)", "metal_structure": "fcc", "model": "A clean film on a clean face, at 0 K. It is strained to a common cell with at least six of its atoms to a layer, and never to a smaller one or a multiple of that, even where the two lattices match, so it usually meets the face at many different sites. The work of adhesion is the work to part them, or twice the metal's surface energy if that is less. The contact angle follows from it by the Young–Dupré equation.", "method": "r²SCAN+rVV10 with PAW at 450 eV, in the DFT code. The learned potential PET-MAD searched for the face's reconstruction and the film's placing, and DFT relaxed the lowest that it found, with the ceramic's lower half held and the film's outer layers rigid. There is no dipole correction. Each material's crystal and surface energy, and an insulator's band edges, were calculated once beforehand, and aren't among this design's timed runs.", "check_against_measurements": {"summary": "The work of adhesion was compared with published wetting, mostly read at second hand (Harding 1970, Ogino 1973, Li 1992, Gladkikh 2015, and others). Nearly all is of liquid drops, whose works were divided by 0.78, the median ratio of the liquids' measured tensions to the calculated surface energies. On 46 pairs, changes were 0.73 J/m² off, against 0.84 for predicting none, but changes of substrate alone were no better than predicting none, and Fe, Co and Ni on silica came out about 1 J/m² too low. So the least change is supported only for a change of metal. A single contact angle, fitted to all pairs, does better, at 0.60. Pairs that reacted in the laboratory were left out, though some are allowed here, such as Ti on MgO. The angle was not scored, and the height and the barrier are unchecked. Three pairs that were found later, on Y₂O₃ and BaTiO₃, were missed by 0.4 to 0.6 J/m², and leave those figures nearly as they are. Only 16 of the listed crystals were compared, so the rest are unchecked, as are films of Sb, Bi and compounds.", "properties": {"work of adhesion": {"bar": "missed, with an error in a change of 0.73 J/m² where at most 0.45 was allowed, and 73% of signs right where 80% were needed", "least_change_taken_as_resolved": "0.8 J/m²"}}, "failed": {"a work of adhesion's change between two substrates": "an error in a change of 0.68 J/m², against a bar of 0.45 and 0.60 for predicting no change"}}, "work_of_adhesion_J_per_m2": 1.74, "work_to_part_J_per_m2": 1.74, "work_to_part_before_sides_relax_J_per_m2": 2.32, "work_to_part_by_PET_MAD_J_per_m2": 1.18, "given_back_as_sides_relax_J_per_m2": {"film": 0.09, "ceramic": 0.49}, "contact_angle_degrees": 100, "metal_surface_energy_J_per_m2": 2.1, "ceramic_surface_energy_mean_of_both_faces_J_per_m2": 1.83, "first_layer_above_highest_ceramic_atom_angstrom": 1.57, "first_layer_to_nearest_ceramic_atom": {"Pd–O": {"least_angstrom": 2.1, "mean_angstrom": 2.37, "film_atoms": 17, "film_atoms_near_the_least": 11, "near_means_within_angstrom": 0.35}, "Pd–Ge": {"least_angstrom": 2.4, "mean_angstrom": 3.3, "film_atoms": 17, "film_atoms_near_the_least": 3, "near_means_within_angstrom": 0.35}, "Pd–Hf": {"least_angstrom": 2.88, "mean_angstrom": 3.36, "film_atoms": 17, "film_atoms_near_the_least": 7, "near_means_within_angstrom": 0.35}}, "in_the_top_angstrom_of_a_cell_of_the_bare_face": "5 O", "area_angstrom2": 128.7, "film_principal_strains": [0.0351, -0.0341], "angle_as_laid_between_film_shortest_in_plane_bond_and_face_shortest_repeat_degrees": 25.1, "k_mesh": [4, 2, 1], "electron_barrier_with_HSE06_edges_eV": 3.14, "ceramic_HSE06_gap_on_its_mesh_eV": 6.27, "barrier_range_over_the_middle_atoms_eV": 0.75, "barrier_definition": "The bulk's HSE06 conduction edge, lined up on the electrostatic potential at the slab's middle atoms, less the slab's r²SCAN+rVV10 Fermi level. The range is the span of those atoms' line-ups. That span is between single sites of a thin, relaxed slab, and isn't the mean's error. In 173 test designs the innermost atoms alone moved the mean by at most about 0.25 eV.", "bulk_HSE06_and_r2SCAN_edges_seconds_on_16_CPUs": 67, "crystals": ["HfGeO₄ is indexed in I41/a, with a = 4.846 Å, c = 10.479 Å, as DFT relaxed it. It started from the Crystallography Open Database's entry 1001684, which PET-MAD relaxed first."], "structure_relaxed_by_PET_MAD": {"cell_angstrom": [[0.0, 6.26, 0.0], [-20.558, 0.0, 0.0], [0.0, 0.0, 26.5]], "elements": ["O", "O", "O", "O", "O", "O", "O", "O", "O", "O", "O", "O", "Ge", "Ge", "Ge", "Ge", "Ge", "Ge", "Hf", "Hf", "Hf", "Hf", "Hf", "Hf", "O", "O", "O", "O", "O", "O", "O", "O", "O", "O", "O", "O", "O", "O", "O", "O", "O", "O", "O", "O", "O", "O", "O", "O", "Ge", "Ge", "Ge", "Hf", "Hf", "Hf", "Hf", "Hf", "Hf", "Ge", "Ge", "Ge", "O", "O", "O", "O", "O", "O", "O", "O", "O", "O", "O", "O", "O", "O", "O", "O", "O", "O", "O", "O", "O", "O", "O", "O", "Ge", "Ge", "Ge", "Hf", "Hf", "Hf", "Ge", "Ge", "Ge", "Hf", "Hf", "Hf", "O", "O", "O", "O", "O", "O", "O", "O", "O", "O", "O", "O", "Pd", "Pd", "Pd", "Pd", "Pd", "Pd", "Pd", "Pd", "Pd", "Pd", "Pd", "Pd", "Pd", "Pd", "Pd", "Pd", "Pd", "Pd", "Pd", "Pd", "Pd", "Pd", "Pd", "Pd", "Pd", "Pd", "Pd", "Pd", "Pd", "Pd", "Pd", "Pd", "Pd", "Pd", "Pd", "Pd", "Pd", "Pd", "Pd", "Pd", "Pd", "Pd", "Pd", "Pd", "Pd", "Pd", "Pd", "Pd", "Pd", "Pd", "Pd", "Pd", "Pd", "Pd", "Pd", "Pd", "Pd", "Pd", "Pd", "Pd", "Pd", "Pd", "Pd", "Pd", "Pd", "Pd", "Pd", "Pd"], "positions_angstrom": [[-4.477, 1.032, 5.5], [-11.33, 1.032, 5.5], [-18.183, 1.032, 5.5], [-1.642, 1.244, 5.956], [-8.495, 1.244, 5.956], [-15.348, 1.244, 5.956], [-0.134, 5.276, 5.787], [-6.986, 5.276, 5.787], [-13.839, 5.276, 5.787], [-3.188, 4.79, 6.148], [-10.04, 4.79, 6.148], [-16.893, 4.79, 6.148], [-1.65, 5.703, 6.524], [-8.503, 5.703, 6.524], [-15.356, 5.703, 6.524], [-0.171, 2.356, 6.681], [-7.024, 2.356, 6.681], [-13.876, 2.356, 6.681], [-5.12, 5.726, 6.543], [-11.973, 5.726, 6.543], [-18.826, 5.726, 6.543], [-3.523, 2.41, 6.601], [-10.375, 2.41, 6.601], [-17.228, 2.41, 6.601], [-5.503, 3.296, 6.473], [-12.356, 3.296, 6.473], [-19.208, 3.296, 6.473], [-1.54, 3.198, 7.36], [-8.393, 3.198, 7.36], [-15.246, 3.198, 7.36], [-6.332, 0.994, 7.523], [-13.184, 0.994, 7.523], [-20.037, 0.994, 7.523], [-3.671, 0.706, 7.761], [-10.524, 0.706, 7.761], [-17.377, 0.706, 7.761], [-1.395, 5.583, 8.318], [-8.248, 5.583, 8.318], [-15.101, 5.583, 8.318], [-5.445, 5.3, 8.663], [-12.298, 5.3, 8.663], [-19.151, 5.3, 8.663], [-3.692, 3.206, 8.645], [-10.545, 3.206, 8.645], [-17.398, 3.206, 8.645], [-6.65, 2.865, 9.286], [-13.502, 2.865, 9.286], [-20.355, 2.865, 9.286], [-5.14, 3.764, 9.482], [-11.992, 3.764, 9.482], [-18.845, 3.764, 9.482], [-1.713, 3.764, 9.482], [-8.566, 3.764, 9.482], [-15.419, 3.764, 9.482], [0.0, 0.634, 9.482], [-6.853, 0.634, 9.482], [-13.706, 0.634, 9.482], [-3.426, 0.634, 9.482], [-10.279, 0.634, 9.482], [-17.132, 0.634, 9.482], [-1.914, 1.552, 9.666], [-8.763, 1.553, 9.661], [-15.619, 1.559, 9.669], [-4.917, 1.152, 10.308], [-11.781, 1.156, 10.287], [-18.62, 1.164, 10.299], [-3.09, 5.335, 10.278], [-9.935, 5.334, 10.246], [-16.788, 5.343, 10.276], [-0.311, 5.118, 10.637], [-7.149, 5.114, 10.617], [-14.003, 5.123, 10.633], [-4.83, 3.667, 11.213], [-11.634, 3.666, 11.199], [-18.529, 3.682, 11.207], [-2.105, 3.368, 11.559], [-8.926, 3.395, 11.525], [-15.792, 3.402, 11.569], [-0.211, 1.319, 11.709], [-7.074, 1.272, 11.714], [-13.917, 1.31, 11.749], [-3.19, 0.949, 12.31], [-10.03, 0.966, 12.211], [-16.879, 0.974, 12.312], [-1.68, 1.92, 12.579], [-8.528, 1.952, 12.527], [-15.37, 1.976, 12.618], [-3.368, 4.941, 12.322], [-10.207, 4.986, 12.288], [-17.054, 4.986, 12.334], [0.06, 5.013, 12.374], [-6.797, 4.987, 12.346], [-13.644, 5.042, 12.37], [-5.125, 1.888, 12.353], [-11.953, 1.913, 12.336], [-18.805, 1.915, 12.338], [-5.305, 5.893, 12.741], [-12.122, 5.93, 12.696], [-18.999, 5.932, 12.71], [-1.488, 5.461, 13.11], [-8.321, 5.461, 13.097], [-15.152, 5.467, 13.187], [-6.615, 3.359, 13.048], [-13.34, 3.428, 13.07], [0.334, 3.434, 13.157], [-3.958, 3.296, 13.524], [-10.645, 3.366, 13.527], [-17.639, 3.368, 13.517], [-3.433, 8.001, 15.138], [-2.162, 5.481, 15.146], [-1.005, 8.898, 14.789], [-5.852, 6.964, 15.083], [-4.583, 10.691, 15.206], [-9.293, 8.376, 14.816], [-8.277, 5.884, 15.146], [-6.947, 9.5, 15.139], [-11.799, 7.302, 15.108], [-10.706, 4.731, 15.203], [-15.458, 8.642, 14.995], [-14.235, 6.219, 15.145], [-13.114, 9.795, 15.16], [-17.866, 7.58, 15.154], [-16.644, 5.106, 15.269], [-20.271, 6.534, 15.14], [-19.017, 10.17, 15.12], [-2.725, 9.825, 17.076], [-1.526, 7.284, 17.074], [-0.299, 4.583, 17.004], [-5.181, 8.726, 17.118], [-3.941, 6.172, 17.092], [-8.789, 10.176, 17.075], [-7.627, 7.643, 17.067], [-6.386, 5.077, 17.11], [-11.188, 9.058, 17.072], [-10.023, 6.506, 17.091], [-14.842, 10.521, 17.118], [-13.629, 7.969, 17.102], [-12.458, 5.41, 17.118], [-17.264, 9.438, 17.103], [-16.046, 6.901, 17.145], [-19.695, 8.349, 17.09], [-18.49, 5.784, 17.118], [-3.355, 7.98, 19.055], [-2.146, 5.402, 19.055], [-0.937, 9.085, 19.055], [-5.774, 6.875, 19.055], [-4.565, 10.558, 19.055], [-9.402, 8.348, 19.055], [-8.193, 5.771, 19.055], [-6.983, 9.453, 19.055], [-11.821, 7.244, 19.055], [-10.611, 4.666, 19.055], [-15.448, 8.717, 19.055], [-14.239, 6.139, 19.055], [-13.03, 9.821, 19.055], [-17.867, 7.612, 19.055], [-16.658, 5.034, 19.055], [-20.286, 6.507, 19.055], [-19.076, 10.19, 19.055], [-2.751, 9.821, 21.0], [-1.541, 7.244, 21.0], [-0.332, 4.666, 21.0], [-5.169, 8.717, 21.0], [-3.96, 6.139, 21.0], [-8.797, 10.19, 21.0], [-7.588, 7.612, 21.0], [-6.379, 5.034, 21.0], [-11.216, 9.085, 21.0], [-10.007, 6.507, 21.0], [-14.844, 10.558, 21.0], [-13.634, 7.98, 21.0], [-12.425, 5.402, 21.0], [-17.262, 9.453, 21.0], [-16.053, 6.875, 21.0], [-19.681, 8.348, 21.0], [-18.472, 5.771, 21.0]]}, "structure_relaxed_by_DFT": {"cell_angstrom": [[0.0, 6.26, 0.0], [-20.558, 0.0, 0.0], [0.0, 0.0, 26.5]], "elements": ["O", "O", "O", "O", "O", "O", "O", "O", "O", "O", "O", "O", "Ge", "Ge", "Ge", "Ge", "Ge", "Ge", "Hf", "Hf", "Hf", "Hf", "Hf", "Hf", "O", "O", "O", "O", "O", "O", "O", "O", "O", "O", "O", "O", "O", "O", "O", "O", "O", "O", "O", "O", "O", "O", "O", "O", "Ge", "Ge", "Ge", "Hf", "Hf", "Hf", "Hf", "Hf", "Hf", "Ge", "Ge", "Ge", "O", "O", "O", "O", "O", "O", "O", "O", "O", "O", "O", "O", "O", "O", "O", "O", "O", "O", "O", "O", "O", "O", "O", "O", "Ge", "Ge", "Ge", "Hf", "Hf", "Hf", "Ge", "Ge", "Ge", "Hf", "Hf", "Hf", "O", "O", "O", "O", "O", "O", "O", "O", "O", "O", "O", "O", "Pd", "Pd", "Pd", "Pd", "Pd", "Pd", "Pd", "Pd", "Pd", "Pd", "Pd", "Pd", "Pd", "Pd", "Pd", "Pd", "Pd", "Pd", "Pd", "Pd", "Pd", "Pd", "Pd", "Pd", "Pd", "Pd", "Pd", "Pd", "Pd", "Pd", "Pd", "Pd", "Pd", "Pd", "Pd", "Pd", "Pd", "Pd", "Pd", "Pd", "Pd", "Pd", "Pd", "Pd", "Pd", "Pd", "Pd", "Pd", "Pd", "Pd", "Pd", "Pd", "Pd", "Pd", "Pd", "Pd", "Pd", "Pd", "Pd", "Pd", "Pd", "Pd", "Pd", "Pd", "Pd", "Pd", "Pd", "Pd"], "positions_angstrom": [[-4.477, 1.032, 5.5], [-11.33, 1.032, 5.5], [-18.183, 1.032, 5.5], [-1.642, 1.244, 5.956], [-8.495, 1.244, 5.956], [-15.348, 1.244, 5.956], [-0.134, 5.276, 5.787], [-6.986, 5.276, 5.787], [-13.839, 5.276, 5.787], [-3.188, 4.79, 6.148], [-10.04, 4.79, 6.148], [-16.893, 4.79, 6.148], [-1.65, 5.703, 6.524], [-8.503, 5.703, 6.524], [-15.356, 5.703, 6.524], [-0.171, 2.356, 6.681], [-7.024, 2.356, 6.681], [-13.876, 2.356, 6.681], [-5.12, 5.726, 6.543], [-11.973, 5.726, 6.543], [-18.826, 5.726, 6.543], [-3.523, 2.41, 6.601], [-10.375, 2.41, 6.601], [-17.228, 2.41, 6.601], [-5.503, 3.296, 6.473], [-12.356, 3.296, 6.473], [-19.208, 3.296, 6.473], [-1.54, 3.198, 7.36], [-8.393, 3.198, 7.36], [-15.246, 3.198, 7.36], [-6.332, 0.994, 7.523], [-13.184, 0.994, 7.523], [-20.037, 0.994, 7.523], [-3.671, 0.706, 7.761], [-10.524, 0.706, 7.761], [-17.377, 0.706, 7.761], [-1.395, 5.583, 8.318], [-8.248, 5.583, 8.318], [-15.101, 5.583, 8.318], [-5.445, 5.3, 8.663], [-12.298, 5.3, 8.663], [-19.151, 5.3, 8.663], [-3.692, 3.206, 8.645], [-10.545, 3.206, 8.645], [-17.398, 3.206, 8.645], [-6.65, 2.865, 9.286], [-13.502, 2.865, 9.286], [-20.355, 2.865, 9.286], [-5.14, 3.764, 9.482], [-11.992, 3.764, 9.482], [-18.845, 3.764, 9.482], [-1.713, 3.764, 9.482], [-8.566, 3.764, 9.482], [-15.419, 3.764, 9.482], [0.0, 0.634, 9.482], [-6.853, 0.634, 9.482], [-13.706, 0.634, 9.482], [-3.426, 0.634, 9.482], [-10.279, 0.634, 9.482], [-17.132, 0.634, 9.482], [-1.914, 1.554, 9.644], [-8.762, 1.554, 9.636], [-15.62, 1.558, 9.65], [-4.916, 1.161, 10.286], [-11.781, 1.164, 10.261], [-18.62, 1.171, 10.276], [-3.088, 5.34, 10.27], [-9.934, 5.335, 10.234], [-16.788, 5.345, 10.269], [-0.303, 5.113, 10.61], [-7.141, 5.115, 10.597], [-13.998, 5.119, 10.61], [-4.823, 3.676, 11.197], [-11.623, 3.669, 11.183], [-18.52, 3.681, 11.192], [-2.106, 3.376, 11.536], [-8.926, 3.4, 11.511], [-15.792, 3.398, 11.551], [-0.219, 1.318, 11.682], [-7.079, 1.282, 11.698], [-13.921, 1.313, 11.715], [-3.188, 0.96, 12.289], [-10.032, 0.976, 12.176], [-16.888, 0.975, 12.288], [-1.679, 1.934, 12.568], [-8.528, 1.959, 12.533], [-15.37, 1.966, 12.607], [-3.37, 4.946, 12.327], [-10.207, 4.997, 12.281], [-17.06, 4.979, 12.335], [0.056, 5.006, 12.345], [-6.798, 4.987, 12.327], [-13.64, 5.032, 12.345], [-5.127, 1.896, 12.347], [-11.96, 1.917, 12.331], [-18.812, 1.913, 12.328], [-5.311, 5.9, 12.708], [-12.13, 5.935, 12.657], [-19.011, 5.926, 12.676], [-1.481, 5.468, 13.08], [-8.319, 5.463, 13.073], [-15.149, 5.472, 13.149], [-6.602, 3.365, 13.014], [-13.331, 3.426, 13.021], [0.326, 3.419, 13.095], [-3.955, 3.293, 13.476], [-10.663, 3.381, 13.498], [-17.667, 3.358, 13.474], [-3.379, 7.962, 15.1], [-2.167, 5.454, 15.116], [-0.967, 8.922, 14.744], [-5.807, 6.935, 15.046], [-4.6, 10.657, 15.171], [-9.338, 8.369, 14.794], [-8.269, 5.907, 15.125], [-6.953, 9.427, 15.102], [-11.814, 7.27, 15.06], [-10.697, 4.75, 15.177], [-15.453, 8.689, 14.961], [-14.264, 6.249, 15.097], [-13.086, 9.782, 15.123], [-17.826, 7.572, 15.094], [-16.648, 5.078, 15.212], [-20.242, 6.53, 15.122], [-19.03, 10.169, 15.119], [-2.72, 9.817, 17.022], [-1.522, 7.279, 17.031], [-0.302, 4.591, 16.972], [-5.161, 8.713, 17.064], [-3.932, 6.154, 17.054], [-8.787, 10.178, 17.02], [-7.605, 7.647, 17.046], [-6.386, 5.064, 17.057], [-11.192, 9.056, 17.022], [-10.014, 6.521, 17.055], [-14.83, 10.529, 17.06], [-13.635, 7.967, 17.055], [-12.453, 5.416, 17.071], [-17.257, 9.433, 17.056], [-16.049, 6.897, 17.094], [-19.689, 8.343, 17.049], [-18.476, 5.779, 17.073], [-3.349, 7.978, 18.982], [-2.139, 5.4, 18.982], [-0.93, 9.082, 18.982], [-5.767, 6.873, 18.982], [-4.558, 10.556, 18.982], [-9.395, 8.346, 18.982], [-8.186, 5.768, 18.982], [-6.977, 9.451, 18.982], [-11.814, 7.241, 18.982], [-10.605, 4.664, 18.982], [-15.442, 8.714, 18.982], [-14.233, 6.136, 18.982], [-13.023, 9.819, 18.982], [-17.86, 7.61, 18.982], [-16.651, 5.032, 18.982], [-20.279, 6.505, 18.982], [-19.07, 10.187, 18.982], [-2.744, 9.819, 20.928], [-1.535, 7.241, 20.928], [-0.325, 4.664, 20.928], [-5.163, 8.714, 20.928], [-3.953, 6.136, 20.928], [-8.791, 10.187, 20.928], [-7.581, 7.61, 20.928], [-6.372, 5.032, 20.928], [-11.209, 9.082, 20.928], [-10.0, 6.505, 20.928], [-14.837, 10.556, 20.928], [-13.628, 7.978, 20.928], [-12.419, 5.4, 20.928], [-17.256, 9.451, 20.928], [-16.047, 6.873, 20.928], [-19.674, 8.346, 20.928], [-18.465, 5.768, 20.928]]}, "run_times": ["search of a film's placings with PET-MAD (176 atoms): 204 s on 16 vCPUs (AMD EPYC).", "r²SCAN+rVV10 relaxation of a slab, 5 runs (68 to 176 atoms): 73 to 1,432 s each on 16 vCPUs (AMD EPYC).", "r²SCAN+rVV10 levels of a slab (176 atoms): 393 s on 16 vCPUs (AMD EPYC)."]}